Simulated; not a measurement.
{"formula": "CsMgRhCl6", "space_group": "P312", "property": "spin–orbit splittings at the band edges", "method": {"name": "r²SCAN with spin–orbit coupling", "program": "dft", "known_error": "In our tests on 11 semiconductors with no atom heavier than tellurium, r²SCAN's split-off energies were typically 5% under the measured ones (in Carrier and Wei, arXiv:cond-mat/0403409), while its gaps are usually too narrow, and its spin splittings have had only one test against measurement (Sakano et al., arXiv:1205.3005)."}, "notes": ["The bands, and so the gap, were made self-consistent with spin–orbit coupling, with no atom moved.", "Coordinates of k are in the reciprocal axes of the conventional cell.", "The remaining notes are on the crystal's structure and ground state.", "In our tests on compounds of Rh, Ir, Pd, Pt or Au with oxygen or a halogen, the gap in r²SCAN+rVV10 was typically 30 to 50% narrower than HSE06's, which may itself be too wide."], "values": {"r²SCAN_gap_without_the_coupling_eV": 2.29, "r²SCAN_gap_with_the_coupling_eV": 2.25, "valence_top_at": "near k = (0.42, 0.17, 0.08)", "conduction_bottom_at": "near k = (0.33, 0.33, 0.08)", "valence_spin_splitting_meV": 46, "valence_spin_splitting_coefficient_α_eV_Å": 0.14, "conduction_spin_splitting_meV": 4}, "structure": {"cell": {"a": 6.232, "c": 7.85}, "sites": [["Cs", "1a", 0, 0, 0], ["Mg", "1d", "1/3", "2/3", 0.5], ["Rh", "1f", "2/3", "1/3", 0.5], ["Cl", "6l", 0.3688, 0.0169, 0.3266]], "relaxed_in": "r²SCAN+rVV10", "starting_structure": "a calculated one from the Alexandria database"}, "ground_state": {"method": "r²SCAN+rVV10", "program": "dft", "energy_above_hull_meV_per_atom": 43, "magnetic_order": "none"}, "notes_on_the_results": {"notes": ["Without the coupling, neither edge is a threefold level that lies clear of the other bands, so no split-off energy is given.", "Spins at the valence edge: the band's two branches lie 46 meV apart. The edge lies 0.181 Å⁻¹ from M, where time reversal makes them meet, and 7.5 meV higher than the band there. Near M they part by 2αk, with a linear coefficient α of 0.14 eV Å roughly along [0 3 −1] and next to nothing across it. The spins keep mostly to one axis, along [0 2 3]. Their component along it makes up 98% of their squared length, with each direction of k weighted by its splitting squared. The points that are equivalent to it, or nearly, have other axes, and over them all the share is 75%. Rashba's pattern makes up 63% of the spins' squared length, with the same weights.", "Spins at the conduction edge: the band's two branches lie 3.7 meV apart. The edge is a valley away from the k-points at which time reversal makes them meet, so it has no linear coefficient. Of such points the band comes nearest to the edge at L, 52 meV higher, near which its branches part by 2αk, with α of 0.07 eV Å roughly along [0 3 2] and next to nothing across it."]}, "run_times": {"this_property": ["r²SCAN single point, 2 runs (9 atoms): 4 s (48 k-points) and 18 s (180 k-points) on 4 vCPUs.", "r²SCAN single point with band energies, 2 runs (9 atoms, 48 k-points): 7 s (bands at 23 k-points) and 11 s (bands at 34 k-points) on 4 vCPUs (AMD EPYC).", "r²SCAN+SOC single point with band energies (9 atoms, 48 k-points, with a search for the band edges over many further k-points): 28 s on 16 vCPUs (Intel Xeon).", "Together these used 10 vCPU-minutes."]}}